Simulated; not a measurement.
{"step": "HCOOH* → HCO* + OH*", "face": "Ni(111)", "about": "Part of a network of reactions for the thermal atomic layer deposition of Ni on itself. The slab was cut from the crystal at rev-vdW-DF2's lattice (a = 3.497 Å), and is 6.1 Å thick, with its lowest 50% of atoms held. It's a magnet in rev-vdW-DF2, with up to 0.7 μB on an atom, and the learned potentials that proposed its structures take no spin. In rev-vdW-DF2's tests of this slab with Cl, CO and an adatom, a finer k-mesh than the energies' moved an energy of adsorption by up to 0.01 eV (0.8%), a wider cell (where the site was the same) by 0.007 eV (0.4%), and more held layers by 0.01 eV (0.6%), where the percentages are of those energies' mean size. r²SCAN+rVV10 makes the clean slab a stronger magnet than rev-vdW-DF2 does (0.81 μB an atom against 0.65), and can stand apart on it: counted from CH₄ and H₂, it puts a C atom 0.48 eV higher, against at most 0.13 on the pure metals without spin.", "method": "Plane-wave PAW DFT in our DFT code. rev-vdW-DF2 made the structures and vibrations, from starts that learned potentials proposed, and r²SCAN+rVV10, optB88-vdW and RPBE are single points on those structures. optB88-vdW is close kin to rev-vdW-DF2, so their agreement shows little, and RPBE has no dispersion, so it binds large fragments too weakly. A star marks what is adsorbed. Each fragment is alone in its cell on a clean face, where a film that grows is crowded and rough. Energies are electronic, with no zero-point energy unless they say so. The slab is Ni64, with its lowest 32 atoms held, in a cell of 0.85 nm² by 22.5 Å, with a dipole correction. Its k-mesh is 2×2 shifted for structures and 3×3 shifted for energies, which are extrapolated from a Gaussian smearing of 0.2 eV. Each energy had a search for lower electronic states. rev-vdW-DF2's also tested for a magnet, and the other methods have spin only where it found one. Wavenumbers are with the slab held still, so by the reduced mass the stretch of a bond to one of its atoms is too low, by up to about half where that atom is much the lighter. Reactants and products are each at their lowest found, and apart, from runs that aren't among those timed here. Free molecules and solids were relaxed in rev-vdW-DF2 too, in cells and meshes of their own, and each method has one cutoff for them and the slab. Atoms count as bonded within 1.22 times the sum of their covalent radii plus 0.1 Å, and hollows of different stacking aren't told apart.", "search": "The learned potential PET-MAD began 18 scans and 40 guesses with the bonds half made, and refined the lowest, which it also tried at 24 other places. Another learned potential climbed from 32 copies of the lowest tops. DFT tried 3 of the lowest paths, and a lower one may exist. Moves between sites and conformers are taken to be faster than the step. One calculator jumped between all these structures, which is the likely cause of any warning on its trajectory's energy.", "known_errors": ["Against 15 barriers of small molecules on Ru, Rh, Ir and NiAl, derived from measurements (three are those of functionals that match molecular beams, one of them RPBE), the mean absolute error was 0.41 eV (46% of the mean size) in rev-vdW-DF2, 0.50 (55%) in r²SCAN+rVV10, 0.35 (39%) in optB88-vdW and 0.16 (18%) in RPBE. On average rev-vdW-DF2 put the 7 from the gas 0.56 eV (77%) too low, the 5 splittings on the surface 0.29 eV (31%) too low and the 3 recombinations 0.28 eV (22%) too high. In rev-vdW-DF2, 29 differences between them of over 0.2 eV (0.87 on average) were 58% off, and 86% had the right sign. So rev-vdW-DF2 missed our pass mark (0.2 eV and 25%, with differences under 50% off and 85% right in sign). RPBE met it. Trends between faces are barely tested. No measured case had a halogen, a precursor or a large ligand, or was on Mo or a silicide.", "A random 162 steps were searched again on PET-MAD alone, about three times as hard and from another seed. In rev-vdW-DF2 its top was over 0.1 eV lower (about 14% of a typical barrier) in 24, and that much higher in 11. Only 10 of the lower ones were converged saddles that lead to the products, and those were at most 0.5 eV lower.", "As a test of the program alone, VASP made r²SCAN+rVV10 single points on the same structures for 1099 steps of smaller fragments without spin. Its barriers differed from our DFT code's by a mean 0.004 eV (0.6% of their mean size), and by at most 0.03."], "outcome": "The top is a saddle that was converged on DFT's forces, with a negative curvature along its mode. DFT relaxations from its two sides gave the structures before and after it. Those could stop at 0.05 eV/Å, so either may be a shelf and no true minimum.", "top_above_the_reactants_eV": {"rev-vdW-DF2": 0.72, "r²SCAN+rVV10": 0.52, "optB88-vdW": 0.71, "RPBE": 1.1, "range": "0.58 eV, 76% of their mean size (0.20 eV without RPBE)"}, "top_above_the_free_molecule_eV": {"rev-vdW-DF2": 0.05, "r²SCAN+rVV10": -0.32, "optB88-vdW": -0.01, "RPBE": 1.05, "range": "1.37 eV, 383% of their mean size (0.37 eV without RPBE)", "signs": "differ"}, "reaction_energy_eV": {"rev-vdW-DF2": -0.2, "r²SCAN+rVV10": -0.48, "optB88-vdW": -0.19, "RPBE": 0.25, "range": "0.73 eV, 261% of their mean size (0.29 eV without RPBE)", "signs": "differ, but only by RPBE's"}, "rates": {"about": "By transition-state theory, at kT/h over the highest in free energy of the top and the two sides, with no tunnelling, diffusion or count of equivalent paths. Where two fragments meet, a constant is per site, and is to be multiplied by both coverages. The adsorbate's atoms vibrate harmonically on a rigid slab, with imaginary modes and those under 50 cm⁻¹ raised to that, which understates the entropy of what is loosely bound.", "°C": [200, 300, 400], "forward": {"rev-vdW-DF2_zero_point_change_to_the_top_eV": -0.07, "rev-vdW-DF2_prefactor_over_the_top_at_300_°C_per_s": "6.1e+11", "log10_rate_constant_per_s": {"rev-vdW-DF2": [4.9, 6.1, 7.0], "r²SCAN+rVV10": [7.0, 7.8, 8.5], "optB88-vdW": [5.0, 6.2, 7.1], "RPBE": [0.8, 2.7, 4.1], "range": [6.2, 5.1, 4.4], "range_without_RPBE": [2.1, 1.7, 1.5]}}, "backward": {"rev-vdW-DF2_zero_point_change_to_the_top_eV": 0.02, "rev-vdW-DF2_prefactor_over_the_top_at_300_°C_per_s": "6.3e+12", "log10_rate_constant_per_s": {"rev-vdW-DF2": [2.8, 4.6, 5.8], "r²SCAN+rVV10": [2.0, 3.9, 5.2], "optB88-vdW": [3.0, 4.7, 5.9], "RPBE": [3.5, 5.1, 6.3], "range": [1.5, 1.2, 1.1], "range_without_RPBE": [1.0, 0.8, 0.7]}}, "from_the_gas": {"about": "Of an ideal gas that is trapped at every collision, and then either leaves or takes this step, on 15 sites a nm².", "collisions_per_site_and_s_at_10_Pa": [12000.0, 11000.0, 10000.0], "log10_chance_per_collision": {"rev-vdW-DF2": [-4.8, -4.7, -4.5], "r²SCAN+rVV10": [-0.9, -1.4, -1.8], "optB88-vdW": [-4.2, -4.2, -4.1], "RPBE": [-15.4, -13.4, -12.0], "range": [14.5, 12.0, 10.2], "range_without_RPBE": [3.9, 3.3, 2.7]}}}, "in_rev-vdW-DF2": {"apart": {"HCOOH*": "O to 1 Ni", "HCO*": "C to 2 Ni; O to 1 Ni", "OH*": "O to 3 Ni"}, "along_the_path": {"before": {"eV_against_the_top_on_the_structures_mesh": -0.29, "parting_C2–O4_Å": 1.47, "bonded": "O to 1 Ni (×2); C to 1 Ni"}, "top": {"eV_against_the_top_on_the_structures_mesh": 0.0, "parting_C2–O4_Å": 1.74, "bonded": "O to 1 Ni; C to 1 Ni; O to 2 Ni"}, "after": {"eV_against_the_top_on_the_structures_mesh": -0.91, "parting_C2–O4_Å": 3.88, "bonded": "O to 1 Ni; C to 2 Ni; O to 3 Ni"}}, "at_the_top": {"bonds_to_the_slab_Å": {"O1–Ni(s)": [1.96], "C2–Ni(s)": [1.91], "O4–Ni(s)": [2.04, 2.13]}, "own_bonds_Å": {"O1–C2": 1.27, "C2–H3": 1.1, "C2–O4": 1.74, "O4–H5": 0.98}, "bader_charge_e": -0.62, "bader_charges_e": {"O1": -1.07, "C2": 0.82, "H3": 0.08, "O4": -1.01, "H5": 0.56}, "work_function_eV": {"clean": 5.33, "with_it": 4.73}, "d_band_centre_of_the_bonded_atoms_when_clean_eV": -1.46, "moment_of_the_cell_μB": {"clean": 41.45, "with_it": 40.9}, "largest_move_of_a_slab_atom_Å": 0.14, "wavenumbers_cm-1": "285i 114 153 180 330 338 440 486 490 821 977 1144 1301 2924 3520", "structure_Å": "O1 0.00 0.00 1.99; C2 0.75 -1.02 1.83; H3 0.82 -1.77 2.63; O4 2.42 -0.54 1.71; H5 2.77 -0.08 2.50; Ni(s) -0.42 0.51 0.14; Ni(s) 0.75 -1.67 0.04; Ni(s) 3.29 -1.63 0.09; Ni(s) 2.12 0.55 0.01"}}, "notes": ["No barrier was sought between the gas and its adsorbed state."], "run_times": ["a search for a fragment's poses with the learned potential PET-MAD (69 atoms): 486 s on 16 vCPUs (AMD EPYC).", "a search for a step's saddles with the learned potential PET-MAD (69 atoms): 1,004 s on 16 vCPUs (AMD EPYC).", "rev-vdW-DF2 search for a saddle and its ends in our DFT code, with the learned potential PET-MAD choosing the steps, 2 runs (69 atoms): 1,441 to 2,237 s each on 16 vCPUs (Intel Xeon).", "rev-vdW-DF2 relaxation of a slab in our DFT code (64 atoms): 78 s on 16 vCPUs (AMD EPYC).", "rev-vdW-DF2 single point on a slab in our DFT code, with a search for lower electronic states, 3 runs (64 to 69 atoms): 145 to 168 s each on 16 vCPUs (AMD EPYC, Intel Xeon).", "r²SCAN+rVV10 single point on a slab in our DFT code, with a search for lower electronic states, 2 runs (64 to 69 atoms): 550 to 1,622 s each on 16 vCPUs (Intel Xeon).", "optB88-vdW single point on a slab in our DFT code, with a search for lower electronic states, 2 runs (64 to 69 atoms): 147 to 158 s each on 16 vCPUs (AMD EPYC).", "RPBE single point on a slab in our DFT code, with a search for lower electronic states, 2 runs (64 to 69 atoms): 140 to 316 s each on 16 vCPUs (AMD EPYC, Intel Xeon).", "searches for saddles and their ends with a learned potential, and not DFT (69 atoms): 27 s on one shared H100.", "rev-vdW-DF2 force constants of an adsorbate by finite differences in our DFT code (69 atoms): 1,112 s on 16 vCPUs (Intel Xeon)."]}